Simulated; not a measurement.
{"formula": "Rb4NaZn3F12", "space_group": "Im-3m", "property": "orbital make-up of the electronic states", "method": {"name": "r²SCAN, with Löwdin's projections of the states", "program": "our DFT code", "known_error": "In our tests on 61 crystals, our DFT code and VASP agreed within 0.05 eV on a centre and 1 point on a share nine times in ten, but another choice of orbitals often changes a share by 10 to 60% of itself, and typically moves a centre by 0.1 eV, or by 0.3 for an early metal's d and 0.7 for a metal's p."}, "notes": ["Our DFT code projects the states on free atoms' orbitals, made orthogonal by Löwdin's method, and our own script averages over energy, so counts and shares are approximate.", "A shell's centre is the mean energy of the middle 80% of its filled states, over all its element's atoms, and its marks are the means around their 10% and 90% points. Its count includes its share of the bonds, so a formally empty shell has one too.", "What a shell has below the lowest energy that is counted, as in the 2s bands of N, O and F, is left out, so its count can be short.", "In our tests against measurement (in arXiv:1505.05245 and arXiv:2007.11150), r²SCAN put the d states of Zn and Cd 1.6 to 3.2 eV too high.", "Energies are from the Fermi level, and states are counted down to −12 eV, or −17 for Rb 4p and Zn 3d. A shell may have gaps between its marks, so its centre is a mean and needn't be a level. Weight in a distant band can pull a mark far out, and the centre too.", "Densities of states are of both spins, and are converged to about 5%, except beside narrow peaks and in dips. Those at the Fermi level are averaged over about 0.1 eV, so beside a steep edge they take in its tail.", "The empty d shell of Rb isn't projected on, though those of Ca, Sr and Ba are. So the other atoms' figures take in part of that weight, and can read up to about a fifth higher than they would beside one of those three.", "The rest of the states lies in shells that aren't named, such as most elements' outer s, or in no orbital, as between the atoms. Most metals' empty p shells aren't projected on, so their neighbours' counts and shares take in part of that weight.", "These states are calculated without spin–orbit coupling, which would split Rb 4p.", "The remaining notes are on the crystal's structure and ground state.", "Without a U, r²SCAN can turn an insulating oxide or halide with moments into a metal.", "r²SCAN can give a metal moments that are too large, or that the real one lacks, and can choose the wrong order."], "caution": "The crystal's structure or ground state is in some doubt; see the notes after the results.", "values": {"filled_shells": {"Rb 4p": {"electrons_per_atom": 6.0, "centre_eV": -7.32, "lower_mark_eV": -7.5, "upper_mark_eV": -6.8}, "Zn 3d": {"electrons_per_atom": 9.8, "centre_eV": -3.86, "lower_mark_eV": -5.0, "upper_mark_eV": -1.3}, "F 2p": {"electrons_per_atom": 5.8, "centre_eV": -2.01, "lower_mark_eV": -4.4, "upper_mark_eV": -1.0}}, "states_at_the_fermi_level_per_eV_per_atom": 0.32, "mean_states_per_eV_per_atom_in_ranges_from_the_fermi_level": {"−1.5 to 0 eV": 0.91, "−0.3 to 0 eV": 0.27, "0 to 0.3 eV": 0.17, "0 to 1.5 eV": 0.033}, "shares_at_the_fermi_level_percent": {"F 2p": 66, "Zn 3d": 33, "the rest": 1}, "states_at_the_fermi_level_per_eV_per_atom_of_its_element": {"Zn 3d": 0.7, "F 2p": 0.36}}, "structure": {"cell": {"a": 8.307}, "sites": [["Rb", "8c", 0.25, 0.25, 0.25], ["Na", "2a", 0, 0, 0], ["Zn", "6b", 0, 0.5, 0.5], ["F", "12d", 0.25, 0, 0.5], ["F", "12e", 0.2715, 0, 0]], "relaxed_in": "r²SCAN", "starting_structure": "a calculated one from the Alexandria database"}, "ground_state": {"method": "r²SCAN", "program": "our DFT code", "energy_above_hull_meV_per_atom": 0, "magnetic_order": "ferromagnetic", "kind_of_order_is_decided_in_this_method": false}, "notes_on_the_results": {"notes": ["Within 1.5 eV of the Fermi level the density of states, per eV and atom and averaged over about 0.1 eV, is highest (2.72) at −1.35 eV. It stays above half of that from −1.88 to −1.07 eV, which reaches beyond those 1.5 eV. Within 1.5 eV of the Fermi level it is lowest (0.000) at the upper end of that range.", "The remaining notes are on the crystal's structure and ground state.", "The ground state's Fermi level lies about 0.2 eV below a gap of about 5.8 eV, with 1 hole between them for every 20 atoms. A functional without exact exchange, or a high symmetry, can spread out a carrier that the real crystal traps."]}, "run_times": {"this_property": ["Our DFT code, r²SCAN single point with density of states (20 atoms, 6×6×6 k-mesh, 11×11×11 k-mesh for the density of states, spin-polarised): 21 s on 16 vCPUs (AMD EPYC)."]}}